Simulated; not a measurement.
{"formula": "Sr7Re4O19", "space_group": "C2/m", "property": "altermagnetism and spin splitting", "method": {"name": "r²SCAN", "program": "dft", "known_error": "Its classing of a given order agreed with a second analysis for all 137 antiferromagnets in our tests, so it is as sure as the calculated order and structure."}, "notes": ["These values belong to the calculated collinear order, which may well not be the real one, and another order would have others.", "The values leave out spin–orbit coupling.", "The remaining notes are on the crystal's structure and ground state.", "The ground state's band edges weren't searched for again with spin–orbit coupling, so its gap with that may be too wide. The ground state's two gaps alone don't show whether spin–orbit coupling has inverted the bands.", "The magnetic orders were compared without spin–orbit coupling, which is strong on Re, and can change which is lowest.", "r²SCAN can choose the wrong magnetic order, or give one to a crystal that really has none."], "caution": "The crystal's structure or ground state is in some doubt; see the notes after the results.", "structure": {"cell": {"a": 13.668, "b": 5.581, "c": 10.385, "beta": 98.59}, "sites": [["Sr", "2a", 0, 0, 0], ["Sr", "4i", 0.0841, 0, 0.6655], ["Sr", "4i", 0.2904, 0, 0.9107], ["Sr", "4i", 0.3601, 0, 0.5437], ["Re", "4i", 0.17, 0, 0.2814], ["Re", "4i", 0.4657, 0, 0.1763], ["O", "2b", 0, 0.5, 0], ["O", "4i", 0.1017, 0, 0.4291], ["O", "4i", 0.1952, 0, 0.1151], ["O", "4i", 0.4543, 0, 0.3538], ["O", "8j", 0.0704, 0.2558, 0.2156], ["O", "8j", 0.1248, 0.255, 0.8741], ["O", "8j", 0.2436, 0.2603, 0.6532]], "relaxed_in": "r²SCAN", "starting_structure": "a measured one from the Crystallography Open Database"}, "values": {"is_altermagnet": false, "largest_spin_moment_within_a_sphere_μB": 0.43}, "ground_state": {"method": "r²SCAN", "program": "dft", "energy_above_hull_meV_per_atom": 0, "magnetic_order": "antiferromagnetic"}, "notes_on_the_results": {"notes": ["In the calculated order, spins are parallel out to 3.91 Å, and opposed in all of the Re2–Re2 pairs at 5.58 Å and in none at 6.65 Å. That leaves out the Re atoms with smaller moments. An element's sites are numbered as they come in the structure. The real crystal's pattern can be another.", "It isn't an altermagnet, since a translation takes one spin's atoms to the other's, which makes the two spins' bands the same at every k-point. None of the orders that were searched is one.", "The remaining notes are on the crystal's structure and ground state.", "In its magnetic order, a distortion strains the crystal by up to 0.2% and shifts atoms by up to 0.01 Å, which is averaged out in the structure that is given.", "Without a U, the gap in r²SCAN of a compound with moments on an open d shell can be several times too narrow."]}}